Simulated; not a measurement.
{"material": "amorphous Ti₀.₈Hf₀.₂O₂ on monolayer WS₂", "family": "amorphous insulators on monolayer channels", "design": {"channel": "WS2", "host": "Ti", "guest": "Hf", "share": 0.2, "nitrogen": 0}, "what": "one periodic stack of amorphous Ti₀.₈Hf₀.₂O₂ and monolayer WS₂, with two interfaces", "formula": "Hf8Ti32W12H8O84S24", "method": "A stack is periodic, with one perfect trigonal prismatic sheet of 12 formula units between the two faces of a film of the insulator. The film was melted and quenched alone by the learned potential PET-MAD, with every mass set to 25 u, and four hydrogens on each face, which extra anions balance (two H₂O in an oxide). Restraints kept it within 21 Å, the anions apart, and each hydrogen on an anion near its face. That potential, with D3's dispersion, laid the sheet on the film and set the stack's height. Then r²SCAN+rVV10 relaxed its atoms for up to about eight steps at Γ, and r²SCAN at one other k-point lined up the sheet and the film's middle by the potentials at their atoms. The insulator's edges are medians over 6 cells of the glass alone, which PET-MAD quenched and r²SCAN relaxed. They are from PBE0 with 1/ε∞ of exact exchange, in one snapshot of PET-MAD's zero-point and 300 K vibrations. The sheet is cut from the 2H crystal, as r²SCAN+rVV10 relaxes that. Its edges are the free sheet's in HSE06, each moved as spin–orbit coupling moves r²SCAN's. The code is our DFT code, but for the crystal, the spin–orbit shifts and the glass's ε∞, which are VASP's.", "check_against_measurements": {"summary": "This method failed its check, against 20 barriers for holes by photoemission on MoS₂ and WS₂ of one or more layers. A change of insulator was 1.31 eV off (root mean square), where 0.5 was allowed and predicting no change gives 1.28. The values were 1.0 eV off, and the worst, one each of TiO₂ and ZnO, 2.5 eV. Three changes of channel on silica were 0.95 eV off, against 0.57. Six conduction edges by internal photoemission were from 0.4 eV too low to 1.4 eV too high. These figures are from before hydrogen was tethered to the anions in the melt. The channel's gap, which the barrier for electrons subtracts, is unchecked, as are the density, the permittivity and the bonds.", "properties": {}}, "caveats": ["The barriers rest on the dipoles of the film's faces, which the potential and the assumed amount of hydrogen set, and the standard errors leave that out. The potential feels no long-range field, and nothing keeps a film unpolarised. So a stack's barriers are for the film's middle, between faces whose own can differ by 2 eV. An insulator that is grown on a sheet may meet it quite differently, and its screening of the sheet's gap isn't included.", "A stack has a gap if r²SCAN gives it over 0.3 eV at its one k-point. The others are averaged in, and the mean is unsound if they are the majority.", "By our own rule, a cell is partly crystallised if its cations' strongest Bragg peak is over half a perfect crystal's. Glassy ones have 0.15 to 0.4 of it, and some lie between.", "The hybrid's gaps of these glasses can miss those of real films by about 2 eV either way. Silica's is 9.9 eV against a measured 8.9 (Afanas'ev and Stesmans, 2000).", "The quick quench leaves defects in some films, such as molecules of water, or silicon with under four anions."], "this_stack": {"electron_barrier_ev": -0.016, "hole_barrier_ev": 2.733, "r2scan_gap_at_one_k_point_ev": 1.454}, "mean_of_all_stacks": {"electron_barrier_ev": 0.194, "hole_barrier_ev": 2.522, "percent_with_a_gap": 100.0}, "partly_crystallised": false, "strongest_bragg_peak_of_the_cations": 0.283, "closest_pair_across_without_hydrogen": {"atoms": "S–O", "angstrom": 2.99}, "hydrogens_on_no_anion": 0, "quench_ps": 13.8, "structure_from_learned_potential": {"lattice_angstrom": [[10.97, 0.0, 0.0], [-5.485, 9.5, 0.0], [0.0, 0.0, 25.796]], "sites_fractional": [["W", 0.1683, 0.6512, 0.0595], ["S", 0.8358, 0.3186, 0.9993], ["S", 0.8355, 0.3178, 0.1206], ["W", 0.3357, 0.9853, 0.0595], ["S", 0.0017, 0.6515, 0.9991], ["S", 0.0028, 0.6525, 0.1202], ["W", 0.1689, 0.1516, 0.0595], ["S", 0.8357, 0.8181, 0.9988], ["S", 0.835, 0.8186, 0.1197], ["W", 0.335, 0.4843, 0.0587], ["S", 0.0028, 0.1523, 0.9989], ["S", 0.0019, 0.1511, 0.1201], ["W", 0.5024, 0.8176, 0.0589], ["S", 0.1679, 0.4851, 0.999], ["S", 0.1702, 0.4857, 0.1199], ["W", 0.5018, 0.3172, 0.0601], ["S", 0.1686, 0.9847, 0.999], ["S", 0.1684, 0.9849, 0.12], ["W", 0.6687, 0.652, 0.0593], ["S", 0.3365, 0.3178, 0.9989], ["S", 0.3355, 0.3192, 0.12], ["W", 0.8359, 0.9852, 0.0592], ["S", 0.5021, 0.6508, 0.9981], ["S", 0.5013, 0.6498, 0.1188], ["W", 0.6689, 0.1516, 0.0596], ["S", 0.3354, 0.8182, 0.9988], ["S", 0.3361, 0.8185, 0.1194], ["W", 0.8366, 0.4848, 0.0602], ["S", 0.5025, 0.1521, 0.9992], ["S", 0.5023, 0.1512, 0.1204], ["W", 0.0022, 0.8181, 0.0597], ["S", 0.6695, 0.4844, 0.0005], ["S", 0.6687, 0.486, 0.1202], ["W", 0.0024, 0.3185, 0.0597], ["S", 0.6691, 0.9851, 0.9986], ["S", 0.6692, 0.9844, 0.1193], ["O", 0.7703, 0.8547, 0.6738], ["Hf", 0.5229, 0.0311, 0.3537], ["Ti", 0.6409, 0.783, 0.5454], ["O", 0.1038, 0.8102, 0.4121], ["O", 0.9391, 0.3694, 0.4016], ["Ti", 0.7643, 0.2294, 0.4267], ["O", 0.4595, 0.4321, 0.768], ["O", 0.3128, 0.5979, 0.7931], ["O", 0.7182, 0.0837, 0.4806], ["O", 0.812, 0.6254, 0.4395], ["Ti", 0.61, 0.6242, 0.3465], ["O", 0.5738, 0.6711, 0.8418], ["O", 0.7902, 0.197, 0.576], ["O", 0.1032, 0.5525, 0.518], ["O", 0.9914, 0.0787, 0.7373], ["O", 0.0212, 0.0529, 0.5184], ["O", 0.7741, 0.9583, 0.5591], ["O", 0.3436, 0.2033, 0.6008], ["Ti", 0.0979, 0.3079, 0.6381], ["O", 0.3141, 0.4223, 0.6192], ["O", 0.4133, 0.1429, 0.3453], ["O", 0.5517, 0.8188, 0.4927], ["Ti", 0.7321, 0.4337, 0.3194], ["O", 0.2599, 0.235, 0.5193], ["Ti", 0.6703, 0.8735, 0.4129], ["O", 0.5719, 0.4326, 0.3598], ["Ti", 0.8989, 0.7184, 0.5734], ["O", 0.004, 0.4395, 0.7419], ["O", 0.6732, 0.2634, 0.3622], ["Ti", 0.1465, 0.0689, 0.5703], ["O", 0.9912, 0.2069, 0.4579], ["Ti", 0.3045, 0.7515, 0.7611], ["Ti", 0.2832, 0.0103, 0.7144], ["O", 0.1285, 0.707, 0.783], ["O", 0.5149, 0.6359, 0.2942], ["O", 0.7132, 0.8281, 0.3485], ["Hf", 0.1934, 0.7592, 0.5459], ["O", 0.0369, 0.2908, 0.5646], ["O", 0.5751, 0.9591, 0.2926], ["O", 0.9832, 0.8928, 0.6003], ["O", 0.6137, 0.2481, 0.7447], ["Ti", 0.9537, 0.4198, 0.5595], ["O", 0.042, 0.4902, 0.8506], ["O", 0.6774, 0.6601, 0.7444], ["O", 0.5331, 0.6519, 0.4095], ["O", 0.8008, 0.1499, 0.7761], ["Ti", 0.9497, 0.8101, 0.4507], ["O", 0.5087, 0.4222, 0.4594], ["O", 0.9265, 0.2323, 0.6716], ["Hf", 0.666, 0.4502, 0.7526], ["O", 0.8536, 0.4174, 0.6349], ["O", 0.9682, 0.7544, 0.2294], ["Hf", 0.3424, 0.6244, 0.6364], ["O", 0.7789, 0.6382, 0.3158], ["Hf", 0.023, 0.5793, 0.6781], ["O", 0.2289, 0.3839, 0.4407], ["O", 0.6426, 0.0464, 0.6776], ["Ti", 0.2656, 0.7737, 0.4114], ["O", 0.5674, 0.4432, 0.6736], ["O", 0.1887, 0.3516, 0.7046], ["O", 0.3758, 0.9565, 0.7629], ["O", 0.0407, 0.6793, 0.6055], ["O", 0.3138, 0.1865, 0.7132], ["Ti", 0.4188, 0.0874, 0.5989], ["O", 0.2361, 0.9644, 0.5636], ["Ti", 0.4122, 0.5166, 0.4556], ["O", 0.0939, 0.1329, 0.6307], ["O", 0.0595, 0.9471, 0.3142], ["Ti", 0.9003, 0.8133, 0.2819], ["Ti", 0.513, 0.9744, 0.484], ["O", 0.2496, 0.6933, 0.6941], ["O", 0.3066, 0.841, 0.4797], ["O", 0.7849, 0.4852, 0.816], ["Ti", 0.9652, 0.5321, 0.7945], ["Ti", 0.9803, 0.2332, 0.7511], ["Ti", 0.7539, 0.2059, 0.6413], ["O", 0.2815, 0.4487, 0.8947], ["O", 0.3008, 0.8839, 0.3504], ["O", 0.8038, 0.8667, 0.4485], ["Hf", 0.2025, 0.0007, 0.3685], ["O", 0.5518, 0.6998, 0.6095], ["Ti", 0.7014, 0.4957, 0.4885], ["Ti", 0.3696, 0.3748, 0.7065], ["O", 0.0978, 0.8867, 0.7031], ["Ti", 0.4998, 0.2703, 0.4043], ["O", 0.5868, 0.4608, 0.8839], ["Ti", 0.6474, 0.6726, 0.6713], ["O", 0.915, 0.4887, 0.3182], ["O", 0.5971, 0.2386, 0.6253], ["O", 0.118, 0.4932, 0.628], ["O", 0.5009, 0.0426, 0.5449], ["O", 0.7939, 0.8719, 0.2491], ["O", 0.4113, 0.5411, 0.5247], ["O", 0.1933, 0.5902, 0.4162], ["O", 0.5695, 0.4195, 0.5587], ["Ti", 0.5218, 0.6624, 0.7766], ["O", 0.7747, 0.632, 0.6305], ["O", 0.4738, 0.8619, 0.4054], ["Ti", 0.1847, 0.4549, 0.8385], ["O", 0.3658, 0.9885, 0.658], ["Hf", 0.6067, 0.061, 0.7497], ["O", 0.0155, 0.7775, 0.5117], ["O", 0.0991, 0.2899, 0.8075], ["O", 0.3405, 0.7585, 0.587], ["Ti", 0.0684, 0.42, 0.4524], ["O", 0.3038, 0.1876, 0.4179], ["O", 0.8182, 0.4994, 0.5482], ["Hf", 0.9754, 0.962, 0.6784], ["Ti", 0.6814, 0.4321, 0.615], ["Ti", 0.3853, 0.3777, 0.5611], ["O", 0.5187, 0.8332, 0.7655], ["O", 0.7398, 0.6889, 0.5309], ["O", 0.7197, 0.0651, 0.3865], ["O", 0.0575, 0.0049, 0.4211], ["O", 0.668, 0.3672, 0.2555], ["O", 0.5227, 0.7975, 0.209], ["O", 0.5112, 0.1015, 0.4334], ["Ti", 0.8809, 0.1303, 0.5246], ["Ti", 0.139, 0.1715, 0.4591], ["O", 0.8672, 0.5637, 0.7227], ["O", 0.4524, 0.6049, 0.6984], ["Ti", 0.6142, 0.8276, 0.2704], ["O", 0.8937, 0.3346, 0.4959], ["O", 0.6841, 0.3457, 0.454], ["H", 0.951, 0.4553, 0.3466], ["H", 0.7282, 0.3656, 0.2287], ["H", 0.4618, 0.8347, 0.2015], ["H", 0.0337, 0.7229, 0.2371], ["H", 0.5843, 0.6004, 0.8623], ["H", 0.6143, 0.466, 0.9198], ["H", 0.3559, 0.4265, 0.8911], ["H", 0.6659, 0.4654, 0.8641]]}, "structure_after_r2scan": {"lattice_angstrom": [[10.97, 0.0, 0.0], [-5.485, 9.5, 0.0], [0.0, 0.0, 25.796]], "sites_fractional": [["W", 0.1703, 0.6134, 0.0574], ["S", 0.8381, 0.2808, 0.9967], ["S", 0.837, 0.2794, 0.1186], ["W", 0.3372, 0.9473, 0.057], ["S", 0.0038, 0.6134, 0.9966], ["S", 0.0048, 0.6141, 0.1184], ["W", 0.1706, 0.1137, 0.0573], ["S", 0.8371, 0.7797, 0.9963], ["S", 0.8372, 0.7813, 0.1181], ["W", 0.3373, 0.4471, 0.0573], ["S", 0.0046, 0.1145, 0.9964], ["S", 0.0037, 0.1128, 0.1182], ["W", 0.5045, 0.7803, 0.057], ["S", 0.1695, 0.4466, 0.9971], ["S", 0.1709, 0.4472, 0.1184], ["W", 0.5033, 0.2795, 0.0579], ["S", 0.17, 0.9468, 0.9964], ["S", 0.1705, 0.9469, 0.1182], ["W", 0.6706, 0.6144, 0.0576], ["S", 0.3377, 0.2805, 0.9966], ["S", 0.3367, 0.2803, 0.1184], ["W", 0.8376, 0.9471, 0.0569], ["S", 0.5041, 0.6133, 0.9963], ["S", 0.5038, 0.6137, 0.118], ["W", 0.6707, 0.1138, 0.0571], ["S", 0.337, 0.78, 0.9963], ["S", 0.3374, 0.7809, 0.1174], ["W", 0.8386, 0.447, 0.0579], ["S", 0.5039, 0.1142, 0.9964], ["S", 0.5038, 0.1128, 0.1183], ["W", 0.0036, 0.7801, 0.0574], ["S", 0.6714, 0.4465, 0.9982], ["S", 0.671, 0.4473, 0.1186], ["W", 0.0039, 0.2801, 0.0577], ["S", 0.6708, 0.9473, 0.996], ["S", 0.6716, 0.9474, 0.1175], ["O", 0.7736, 0.8697, 0.672], ["Hf", 0.522, 0.0374, 0.354], ["Ti", 0.6522, 0.8077, 0.548], ["O", 0.1139, 0.842, 0.4165], ["O", 0.9411, 0.3647, 0.4023], ["Ti", 0.7612, 0.2453, 0.4276], ["O", 0.4606, 0.4455, 0.7691], ["O", 0.3149, 0.6117, 0.7927], ["O", 0.7128, 0.1055, 0.4824], ["O", 0.8126, 0.6492, 0.4442], ["Ti", 0.6161, 0.6358, 0.35], ["O", 0.5742, 0.6812, 0.8417], ["O", 0.7816, 0.2244, 0.578], ["O", 0.1075, 0.559, 0.5224], ["O", 0.996, 0.0925, 0.734], ["O", 0.0622, 0.0124, 0.5009], ["O", 0.7947, 0.9861, 0.559], ["O", 0.3448, 0.212, 0.5958], ["Ti", 0.0974, 0.3185, 0.6385], ["O", 0.3137, 0.4359, 0.6191], ["O", 0.4139, 0.1529, 0.3452], ["O", 0.5597, 0.8396, 0.4964], ["Ti", 0.7335, 0.4435, 0.3208], ["O", 0.2324, 0.2485, 0.5224], ["Ti", 0.6692, 0.8842, 0.4141], ["O", 0.576, 0.4434, 0.3629], ["Ti", 0.9017, 0.7269, 0.5722], ["O", 0.0026, 0.4503, 0.7433], ["O", 0.6726, 0.2707, 0.3623], ["Ti", 0.1532, 0.0755, 0.5668], ["O", 0.9933, 0.2107, 0.4703], ["Ti", 0.305, 0.7658, 0.7628], ["Ti", 0.283, 0.0224, 0.7156], ["O", 0.1269, 0.719, 0.7822], ["O", 0.5163, 0.6396, 0.2982], ["O", 0.713, 0.8375, 0.3515], ["Hf", 0.1927, 0.7656, 0.5468], ["O", 0.0265, 0.3059, 0.5689], ["O", 0.5713, 0.9584, 0.2947], ["O", 0.9861, 0.9052, 0.5972], ["O", 0.6226, 0.2649, 0.7441], ["Ti", 0.9548, 0.442, 0.5646], ["O", 0.0456, 0.5017, 0.851], ["O", 0.68, 0.6748, 0.7444], ["O", 0.5332, 0.6617, 0.4125], ["O", 0.8031, 0.1593, 0.7761], ["Ti", 0.9601, 0.8462, 0.4539], ["O", 0.5017, 0.4262, 0.4618], ["O", 0.9256, 0.2448, 0.6719], ["Hf", 0.6693, 0.4656, 0.7541], ["O", 0.8525, 0.4341, 0.6391], ["O", 0.9465, 0.7261, 0.2257], ["Hf", 0.3424, 0.6378, 0.6377], ["O", 0.7839, 0.6479, 0.3194], ["Hf", 0.025, 0.5953, 0.6815], ["O", 0.222, 0.387, 0.4365], ["O", 0.6426, 0.0612, 0.6791], ["Ti", 0.2635, 0.7862, 0.413], ["O", 0.5667, 0.4581, 0.6748], ["O", 0.1897, 0.3641, 0.7051], ["O", 0.3769, 0.9711, 0.7648], ["O", 0.0372, 0.6806, 0.6057], ["O", 0.3168, 0.2002, 0.7125], ["Ti", 0.4218, 0.0975, 0.6005], ["O", 0.2381, 0.968, 0.568], ["Ti", 0.4041, 0.5189, 0.4542], ["O", 0.0955, 0.146, 0.6268], ["O", 0.0659, 0.9388, 0.3065], ["Ti", 0.902, 0.8075, 0.2777], ["Ti", 0.5089, 0.9855, 0.4846], ["O", 0.2525, 0.7083, 0.6958], ["O", 0.3067, 0.8523, 0.4818], ["O", 0.7842, 0.4951, 0.8177], ["Ti", 0.9653, 0.543, 0.7968], ["Ti", 0.9822, 0.2443, 0.7507], ["Ti", 0.7521, 0.2256, 0.6452], ["O", 0.2905, 0.4597, 0.8913], ["O", 0.2995, 0.8909, 0.3509], ["O", 0.807, 0.8876, 0.4516], ["Hf", 0.2017, 0.01, 0.3644], ["O", 0.554, 0.7145, 0.6093], ["Ti", 0.7007, 0.5133, 0.4885], ["Ti", 0.3715, 0.3889, 0.7078], ["O", 0.0988, 0.8984, 0.7008], ["Ti", 0.4994, 0.2775, 0.405], ["O", 0.5781, 0.466, 0.8845], ["Ti", 0.6501, 0.687, 0.6711], ["O", 0.9161, 0.4953, 0.3205], ["O", 0.5931, 0.2538, 0.6282], ["O", 0.1181, 0.5062, 0.6314], ["O", 0.5022, 0.0551, 0.5463], ["O", 0.7909, 0.8692, 0.2507], ["O", 0.3966, 0.5471, 0.5222], ["O", 0.1852, 0.6017, 0.4207], ["O", 0.5652, 0.4394, 0.5605], ["Ti", 0.5252, 0.6778, 0.7766], ["O", 0.7765, 0.6448, 0.6321], ["O", 0.4698, 0.8704, 0.4081], ["Ti", 0.1883, 0.4658, 0.8377], ["O", 0.3697, 0.002, 0.6608], ["Hf", 0.6076, 0.0739, 0.7513], ["O", 0.0117, 0.7657, 0.5129], ["O", 0.1026, 0.3006, 0.807], ["O", 0.342, 0.7724, 0.5894], ["Ti", 0.0666, 0.4253, 0.4549], ["O", 0.3026, 0.1891, 0.4203], ["O", 0.811, 0.5071, 0.5499], ["Hf", 0.9792, 0.9759, 0.6749], ["Ti", 0.6767, 0.4466, 0.6156], ["Ti", 0.3768, 0.3893, 0.56], ["O", 0.5218, 0.8482, 0.7658], ["O", 0.7406, 0.7059, 0.5332], ["O", 0.7138, 0.0719, 0.3896], ["O", 0.0434, 0.0246, 0.4062], ["O", 0.6624, 0.3828, 0.2577], ["O", 0.5141, 0.7858, 0.2116], ["O", 0.5079, 0.1123, 0.4342], ["Ti", 0.866, 0.1582, 0.5273], ["Ti", 0.1364, 0.1704, 0.4536], ["O", 0.8685, 0.5792, 0.7253], ["O", 0.4548, 0.6194, 0.699], ["Ti", 0.6122, 0.8275, 0.2714], ["O", 0.8947, 0.3544, 0.4964], ["O", 0.6852, 0.3629, 0.4523], ["H", 0.954, 0.4575, 0.3463], ["H", 0.7126, 0.4066, 0.2252], ["H", 0.4471, 0.8162, 0.2047], ["H", 0.0244, 0.7091, 0.2283], ["H", 0.5813, 0.6112, 0.864], ["H", 0.5968, 0.4605, 0.9209], ["H", 0.3568, 0.426, 0.889], ["H", 0.6595, 0.4708, 0.8667]]}, "definitions": "The barrier for holes is the channel's valence edge less the insulator's, and that for electrons is the insulator's conduction edge less the channel's. By our own rule, the glass's valence edge passes over one filled level for every 20 anions, which in oxides usually puts it 0.2 to 0.7 eV under the highest, and with nitrogen can put it further. Its conduction edge passes over up to as many empty levels that are spread over fewer than ten atoms.", "run_times": ["r²SCAN and HSE06 on the channel in our DFT code, 2 runs (3 to 12 atoms): 22 to 28 s each on 16 vCPUs (AMD EPYC, Intel Xeon).", "melt, quench and vibrations of the glass with PET-MAD, 6 runs (105 atoms): 1,801 to 2,863 s each on 4 vCPUs (AMD EPYC).", "r²SCAN relaxation of the glass in our DFT code, 6 runs (105 atoms): 238 to 705 s each on 16 vCPUs (AMD EPYC, Intel Xeon).", "levels of the glass in our DFT code, once with HSE06 and twice with dielectric-dependent PBE0, 6 runs (105 atoms): 349 to 1,155 s each on 16 vCPUs (AMD EPYC, Intel Xeon).", "melt and quench of the film with PET-MAD, 16 runs (132 atoms): 1,575 to 3,360 s each on 4 vCPUs (AMD EPYC).", "relaxation of the sheet on the film with PET-MAD and D3, 16 runs (168 atoms): 406 to 713 s each on 4 vCPUs (AMD EPYC).", "r²SCAN+rVV10 relaxation of the stack in our DFT code, 16 runs (168 atoms): 66 to 275 s each on 16 vCPUs (AMD EPYC, Intel Xeon)."]}